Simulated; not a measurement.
{"formula": "SrAg2SnF8", "space_group": "P2/m", "property": "electric field gradients and quadrupole couplings", "method": {"name": "r²SCAN", "program": "dft", "known_error": "In our tests on 74 crystals, 83 quadrupole couplings of various elements lay typically 10% from the measured ones, and within 25% four times in five, though small ones can be far off."}, "notes": ["The gradients are for atoms at rest. Vzz is the tensor's principal value of largest size. A coupling is the size of eQVzz/h, for the isotope's tabulated quadrupole moment Q (Stone, IAEA, INDC(NDS)-0833, 2021). A site's number counts its element's sites in the structure's order.", "Spin–orbit coupling is left out, which can move the gradients at and beside Sn. In our tests it moved some heavy elements' by next to nothing, and Bi's in Bi₂Se₃ by over half.", "The remaining notes are on the crystal's structure and ground state.", "r²SCAN puts Cu's and Ag's filled d levels too high, so such a compound's gap is typically 1 to 2 eV too narrow, and can close."], "structure": {"cell": {"a": 4.256, "b": 7.567, "c": 5.656, "beta": 96.45}, "sites": [["Ag", "2i", 0, 0.2464, 0], ["Sr", "1g", 0.5, 0, 0.5], ["Sn", "1h", 0.5, 0.5, 0.5], ["F", "2m", -0.0111, 0, 0.2589], ["F", "2n", 0.0966, 0.5, 0.2908], ["F", "4o", 0.4068, 0.2976, 0.7081]], "relaxed_in": "r²SCAN", "starting_structure": "a calculated one from the Alexandria database"}, "values": {"sites": {"Ag": {"Vzz_1e21_V_per_m2": 9.23, "asymmetry": 0.03}, "Sr": {"Vzz_1e21_V_per_m2": -7.68, "asymmetry": 0.38, "Vzz_axis": "at 24° to its shortest bond (to F)", "isotope": "87Sr", "quadrupole_coupling_size_MHz": 56.6, "highest_NQR_line_MHz": 9.32}, "Sn": {"Vzz_1e21_V_per_m2": 11.9, "asymmetry": 0.17}, "F1": {"Vzz_1e21_V_per_m2": 1.9, "asymmetry": 0.63}, "F2": {"Vzz_1e21_V_per_m2": 11.3, "asymmetry": 0.09}, "F3": {"Vzz_1e21_V_per_m2": 10.8, "asymmetry": 0.16}}}, "ground_state": {"method": "r²SCAN", "program": "dft", "energy_above_hull_meV_per_atom": 55, "magnetic_order": "none"}, "run_times": {"this_property": ["r²SCAN single point with electric field gradients (12 atoms, 216 k-points): 16 s on 4 vCPUs (AMD EPYC)."]}}